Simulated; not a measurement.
{"formula": "Na3PaSn2S6", "space_group": "C2/m", "property": "effective masses", "method": {"name": "r²SCAN without spin–orbit coupling or phonons, as the bare bands' conductivity masses, averaged over each edge's carriers at 300 K", "program": "The DFT code and BoltzTraP2 26.3.1"}, "notes": ["A carrier's mass is the harmonic mean over directions.", "The distance to the next band is the least at one k-point, among the states within 0.1 eV of the edge.", "A density-of-states mass gives the effective density of states at 300 K, and can lie under the conductivity mass where a band isn't parabolic.", "Values are capped at 50 mₑ. A heavier mass is only rough, and the interpolation's noise can make it far too light.", "In reality an actinide's 5f bands are much changed by spin–orbit coupling and by correlation, which are left out, so the figures for any edge that is made of them are only a rough guide.", "Coordinates of k are in the reciprocal axes of the conventional cell.", "The remaining notes are on the crystal's structure and ground state.", "Few compounds of Pa have been made, so a missing competing phase is likelier than usual.", "The gap in r²SCAN is typically 20 to 30% too narrow, by our tests.", "With spin–orbit coupling a gap in r²SCAN is usually too narrow, so it needn't be nearer the real one than the gap without."], "caution": "Some of these results are doubtful; see the notes after them.", "values": {"electron_mass_mₑ": "over 50", "electron_masses_by_direction_mₑ": {"at 19° from a": 46, "along b": "over 50", "at 19° from the normal to the ab plane": "over 50"}, "electron_density_of_states_mass_mₑ": 19, "effective_density_of_conduction_states_at_300_K_per_cm3": 2e+21, "conduction_bottom_at": "zone-boundary point k = (0, 1, 0.5)", "distance_to_the_next_conduction_band_eV": 0.09, "hole_mass_mₑ": 0.81, "hole_masses_by_direction_mₑ": {"along a": 0.53, "along b": 0.58, "normal to the ab plane": 16}, "hole_density_of_states_mass_mₑ": 3.1, "effective_density_of_valence_states_at_300_K_per_cm3": 1.3e+20, "valence_top_at": "zone-boundary point k = (0, 0, 0.5)", "distance_to_the_next_valence_band_eV": 0.5}, "structure": {"cell": {"a": 7.142, "b": 12.379, "c": 6.895, "beta": 110.37}, "sites": [["Na", "2a", 0, 0, 0], ["Na", "4g", 0, 0.3268, 0], ["Pa", "2d", 0, 0.5, 0.5], ["Sn", "4h", 0, 0.1651, 0.5], ["S", "4i", 0.2662, 0, 0.7273], ["S", "8j", 0.2324, 0.3452, 0.7313]], "relaxed_in": "r²SCAN", "starting_structure": "a calculated one from the Alexandria database"}, "ground_state": {"method": "r²SCAN", "program": "dft", "energy_above_hull_meV_per_atom": 19, "magnetic_order": "none"}, "notes_on_the_results": {"notes": ["Electrons, whose edge lies at the zone-boundary point k = (0, 1, 0.5): 45.6 mₑ at 19° from a, 58 along b and 150 at 19° from the normal to the ab plane, with a harmonic mean of 65. Their density-of-states mass, with all bands and valleys, is 18.6 mₑ. At the edge's own wavevector, the next band lies 0.16 eV higher. Among the states within 0.1 eV of the edge, that vertical distance falls to about 0.09 eV."], "on_the_method": {"known_error": "We have no test on bands as narrow as its electrons', whose masses depend strongly on the functional, and whose real carriers often hop as small polarons."}}, "run_times": {"this_property": ["r²SCAN single point with band energies, 6 runs (12 atoms, 36 k-points): from 6 s (bands at 64 k-points) to 14 s (bands at 320 k-points) on 16 vCPUs (AMD EPYC), summing to 63 s.", "r²SCAN single point with band energies (12 atoms, 36 k-points, bands at 1 k-point): 7 s on 4 vCPUs (AMD EPYC).", "BoltzTraP2, band interpolation and Boltzmann transport (12 atoms, 6 bands, 722 irreducible k-points): 32 s on 4 vCPUs (AMD EPYC).", "Together these used 19 vCPU-minutes."]}}